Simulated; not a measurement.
{"material": "PtSn₂ on 6H-SiC(000-1)", "family": "contacts to silicon carbide", "design": {"semiconductor": "6H-SiC", "face": "(000-1)", "contact": "PtSn2"}, "name": "PtSn₂ on 6H-SiC(000-1)", "semiconductor": "6H-SiC", "semiconductor_face": "(000-1)", "contact": "PtSn2", "contact_structure": "relaxed from COD 1539835", "contact_space_group": "Fm-3m", "spin": "none, so any magnetic order is left out", "terminating_element": null, "segregated_element": null, "method": "Periodic cells of alternating semiconductor and contact, each with two interfaces and its own orientation of the contact, which takes the strain. The learned potential PET-MAD chose each cell's endings and arrangement. Our DFT code then relaxed all but the semiconductor's middle in r²SCAN (PAW, 480 eV). A barrier joins r²SCAN's Fermi level to the bulk's HSE06 band edges through the electrostatic potential in that middle, with spin–orbit coupling in the valence edge. It is the named face's, and the interface energy is the mean of that face's and the opposite one's. The interface energy is against the bulk semiconductor and the strained contact, whose strain energy is the learned potential's, at the chemical potentials given, which are in the middle of any range that is left free, and against the pure element for any added atoms. That with no reservoir has each cell at the potentials that favour it least, of those that the two crystals allow. A relaxation has settled once its forces are under 0.12 eV/Å and the next step promises under 0.03 eV, or once they are under 0.35 eV/Å and two steps have gained under 0.03 eV.", "check_against_measurements": {"summary": "This method failed its comparison with measurements on such contacts. Against 8 published barriers of cleanly laid or reacted contacts on bare 6H-SiC, it was 0.39 eV off (root mean square), and 0.18 eV too high on average. Seven more, on oxygen-covered 3C-SiC, were 0.71 eV too low. Over all 15, the difference between two contacts was 0.51 eV off, which is worse than the 0.41 eV of predicting none, and had the right sign in only 12 of 23 pairs that differ by 0.2 eV or more. Most compounds, and interface energies, are unchecked. The calculated gaps are 0.11 to 0.14 eV under the measured ones in Hara's thesis (Kyoto University). So these values are this method's, and aren't known to be a real contact's.", "properties": {}}, "notes": ["on this polar face the barrier is rough, as the potential's slope in the semiconductor's middle is followed in a straight line to the face", "every interface is clean and at 0 K; the search lets the outer 3 to 4 Å of each crystal mix, which for a reactive metal can take up most or all of the contact, as that may be only 11 Å thick", "the search is short and can miss the lowest arrangement, and the barriers have no image lowering or band bending", "the k-mesh is shifted to leave out the zone's centre, so states at a band's very edge aren't sampled; a negative barrier means that the Fermi level lies in the band, and its size is rough", "VASP supplied the band edges' small steps from the k-mesh to the true extrema, and the spin–orbit shift", "the search could add or remove outer atoms, so the element that meets the contact needn't be the one that usually ends this face"], "electron_barrier_eV": 1.27, "hole_barrier_eV": 1.64, "hse06_band_gap_eV": 2.91, "interface_energy_J_per_m2": 1.48, "interface_energy_with_no_reservoir_J_per_m2": 2.27, "values_are": "means over the cells", "cells_without_a_result": 0, "barrier_standard_error_eV": 0.22, "barrier_standard_error_is": "from these cells' scatter", "chemical_potentials_against_the_elements_eV": {"Si": -0.36, "C": -0.36, "Pt": -0.78, "Sn": -0.39}, "cells": [{"contact_face": "(111)", "contact_strains_percent": [2.6, 2.6], "area_angstrom2": 57.4, "formula": "C56Pt14Si61Sn20", "electron_barrier_eV": 1.48, "hole_barrier_eV": 1.43, "interface_energy_J_per_m2": 1.43, "rough_electron_barrier_at_the_opposite_face_eV": 1.32, "k_mesh": [4, 4, 1], "largest_force_eV_per_angstrom": 0.099, "relaxation_settled": true, "thickest_mixed_layer_angstrom": 0.4, "contact_atoms": 34, "contact_atoms_over_3.6_angstrom_from_the_semiconductors": 18, "structure_from_the_learned_potential": {"lattice_angstrom": [[6.153, 5.329, 0.0], [-7.692, 2.664, 0.0], [-3.778, 0.019, 35.176]], "species": ["Sn", "Sn", "Sn", "Sn", "Sn", "Sn", "Pt", "Pt", "Pt", "Si", "Pt", "Si", "Si", "Si", "Si", "Si", "Si", "Si", "C", "C", "C", "C", "C", "C", "C", "Si", "Si", "Si", "Si", "Si", "Si", "Si", "C", "C", "C", "C", "C", "C", "C", "Si", "Si", "Si", "Si", "Si", "Si", "Si", "C", "C", "C", "C", "C", "C", "C", "Si", "Si", "Si", "Si", "Si", "Si", "Si", "C", "C", "C", "C", "C", "C", "C", "Si", "Si", "Si", "Si", "Si", "Si", "Si", "C", "C", "C", "C", "C", "C", "C", "Si", "Si", "Si", "Si", "Si", "Si", "Si", "C", "C", "C", "C", "C", "C", "C", "Si", "Si", "Si", "Si", "Si", "Si", "Si", "C", "C", "C", "C", "C", "C", "C", "Si", "Si", "Si", "Si", "Si", "Si", "Si", "C", "C", "C", "C", "C", "C", "C", "Si", "Si", "Si", "Si", "Pt", "Sn", "Sn", "Pt", "Pt", "Pt", "Sn", "Sn", "Sn", "Sn", "Sn", "Sn", "Pt", "Pt", "Pt", "Sn", "Sn", "Sn", "Sn", "Sn", "Sn", "Pt", "Pt", "Pt"], "cartesian_positions_angstrom": [[-2.476, 2.654, -15.515], [1.989, 3.486, -15.512], [-1.067, 7.195, -15.511], [-0.562, 4.673, -13.498], [3.926, 5.18, -13.497], [-4.912, 3.486, -13.498], [1.802, 3.478, -12.81], [-0.983, 7.364, -12.808], [-2.378, 2.496, -12.812], [-0.005, 1.784, -12.623], [-3.081, 5.328, -12.223], [-0.061, 7.136, -10.515], [-3.019, 1.816, -10.514], [1.545, 4.374, -10.514], [0.002, 1.778, -10.353], [4.636, 4.339, -10.342], [-1.636, 4.477, -10.337], [-4.534, 4.51, -10.336], [1.538, 6.22, -9.958], [-6.109, 3.577, -9.806], [-0.041, 3.582, -9.805], [-1.54, 0.842, -9.805], [-3.084, 3.524, -9.669], [3.056, 3.579, -9.67], [-1.507, 6.227, -9.67], [1.539, 6.219, -7.971], [-6.141, 3.556, -7.894], [-0.007, 3.564, -7.894], [-1.543, 0.878, -7.894], [-3.081, 3.541, -7.816], [3.068, 3.565, -7.818], [-1.524, 6.221, -7.817], [-4.626, 2.646, -7.259], [0.024, 5.331, -7.259], [3.065, 5.35, -7.259], [0.005, 0.014, -7.251], [1.526, 2.664, -7.251], [-1.53, 2.656, -7.251], [-3.076, 5.331, -7.217], [-4.621, 2.655, -5.359], [-3.075, 5.33, -5.334], [-1.532, 2.661, -5.353], [0.013, 5.329, -5.358], [0.002, 0.008, -5.354], [1.533, 2.663, -5.353], [3.072, 5.341, -5.358], [-6.151, 3.553, -4.72], [3.073, 3.559, -4.722], [-3.078, 3.547, -4.722], [-1.53, 6.219, -4.722], [-1.538, 0.887, -4.72], [0.0, 3.554, -4.72], [1.539, 6.218, -4.715], [-6.153, 3.553, -2.831], [3.077, 3.553, -2.831], [-3.077, 3.553, -2.831], [-1.538, 6.217, -2.831], [-1.538, 0.888, -2.831], [0.0, 3.553, -2.831], [1.538, 6.217, -2.831], [0.0, 1.776, -2.204], [1.538, 4.441, -2.204], [-4.615, 4.441, -2.204], [4.615, 4.441, -2.204], [-3.077, 1.776, -2.204], [-1.538, 4.441, -2.204], [0.0, 7.105, -2.204], [0.0, 1.776, -0.317], [1.538, 4.441, -0.317], [-4.615, 4.441, -0.317], [4.615, 4.441, -0.317], [-3.077, 1.776, -0.317], [-1.538, 4.441, -0.317], [0.0, 7.105, -0.317], [-4.615, 2.664, 0.307], [-3.077, 5.329, 0.307], [-1.538, 2.664, 0.307], [0.0, 5.329, 0.307], [0.0, 0.0, 0.307], [1.538, 2.664, 0.307], [3.077, 5.329, 0.307], [-4.615, 2.664, 2.2], [-3.077, 5.329, 2.2], [-1.538, 2.664, 2.2], [0.0, 5.329, 2.2], [0.0, 0.0, 2.2], [1.538, 2.664, 2.2], [3.077, 5.329, 2.2], [0.0, 1.776, 2.831], [1.538, 4.441, 2.831], [-4.615, 4.441, 2.831], [4.615, 4.441, 2.831], [-3.077, 1.776, 2.831], [-1.538, 4.441, 2.831], [0.0, 7.105, 2.831], [0.005, 1.783, 4.71], [1.541, 4.436, 4.72], [-4.616, 4.444, 4.722], [4.617, 4.429, 4.728], [-3.083, 1.776, 4.714], [-1.537, 4.442, 4.726], [-0.007, 7.097, 4.727], [-6.154, 3.547, 5.33], [3.076, 3.554, 5.368], [-3.079, 3.551, 5.348], [-1.54, 6.207, 5.39], [-1.535, 0.889, 5.314], [0.001, 3.558, 5.343], [1.536, 6.208, 5.345], [-1.532, 0.899, 7.175], [-6.154, 3.57, 7.216], [-3.083, 3.56, 7.238], [1.533, 6.197, 7.236], [0.02, 3.558, 7.243], [3.07, 3.554, 7.283], [-1.542, 6.191, 7.325], [1.527, 2.653, 7.834], [-4.634, 2.645, 7.817], [6.148, 5.331, 7.832], [-1.535, 2.676, 7.829], [3.108, 5.358, 7.855], [-3.1, 5.322, 7.896], [0.017, 5.316, 7.91], [-0.046, 0.379, 9.656], [-4.468, 2.496, 9.675], [-1.333, 2.438, 9.69], [3.311, 5.818, 9.68], [1.229, 2.388, 9.96], [-3.666, 5.012, 10.058], [0.243, 5.14, 10.197], [-6.238, 2.306, 11.306], [2.796, 4.459, 11.494], [-1.716, 3.759, 11.576], [-2.297, 6.406, 12.404], [-3.631, 1.778, 12.415], [0.786, 2.653, 12.534], [2.849, 4.462, 14.29], [-1.754, 3.656, 14.327], [-6.276, 2.622, 14.197], [-3.75, 1.797, 15.211], [-2.258, 6.288, 15.204], [0.822, 2.649, 15.213], [-4.305, 4.475, 16.063], [-1.198, 0.907, 16.052], [0.31, 5.354, 16.065], [-3.774, 1.8, 17.95], [-2.249, 6.247, 17.979], [0.827, 2.682, 17.981], [-4.302, 4.526, 18.83], [-1.165, 0.887, 18.831], [0.27, 5.314, 18.829]]}, "structure_relaxed_in_r2scan": {"lattice_angstrom": [[6.153, 5.329, 0.0], [-7.692, 2.664, 0.0], [-3.792, -0.007, 35.151]], "species": ["Sn", "Sn", "Sn", "Sn", "Sn", "Sn", "Pt", "Pt", "Pt", "Si", "Pt", "Si", "Si", "Si", "Si", "Si", "Si", "Si", "C", "C", "C", "C", "C", "C", "C", "Si", "Si", "Si", "Si", "Si", "Si", "Si", "C", "C", "C", "C", "C", "C", "C", "Si", "Si", "Si", "Si", "Si", "Si", "Si", "C", "C", "C", "C", "C", "C", "C", "Si", "Si", "Si", "Si", "Si", "Si", "Si", "C", "C", "C", "C", "C", "C", "C", "Si", "Si", "Si", "Si", "Si", "Si", "Si", "C", "C", "C", "C", "C", "C", "C", "Si", "Si", "Si", "Si", "Si", "Si", "Si", "C", "C", "C", "C", "C", "C", "C", "Si", "Si", "Si", "Si", "Si", "Si", "Si", "C", "C", "C", "C", "C", "C", "C", "Si", "Si", "Si", "Si", "Si", "Si", "Si", "C", "C", "C", "C", "C", "C", "C", "Si", "Si", "Si", "Si", "Pt", "Sn", "Sn", "Pt", "Pt", "Pt", "Sn", "Sn", "Sn", "Sn", "Sn", "Sn", "Pt", "Pt", "Pt", "Sn", "Sn", "Sn", "Sn", "Sn", "Sn", "Pt", "Pt", "Pt"], "cartesian_positions_angstrom": [[-2.468, 2.648, -15.502], [1.992, 3.485, -15.474], [-1.054, 7.198, -15.487], [-0.574, 4.669, -13.448], [3.938, 5.158, -13.474], [-4.909, 3.508, -13.469], [1.77, 3.475, -12.78], [-0.945, 7.384, -12.782], [-2.36, 2.442, -12.794], [-0.003, 1.776, -12.604], [-3.082, 5.332, -12.243], [-0.06, 7.142, -10.498], [-3.026, 1.808, -10.501], [1.537, 4.374, -10.5], [-0.002, 1.782, -10.339], [4.635, 4.354, -10.34], [-1.623, 4.469, -10.342], [-4.548, 4.504, -10.347], [1.535, 6.218, -9.959], [-6.112, 3.579, -9.797], [-0.04, 3.581, -9.79], [-1.542, 0.842, -9.798], [-3.089, 3.524, -9.684], [3.058, 3.578, -9.683], [-1.509, 6.222, -9.682], [1.538, 6.218, -7.961], [-6.136, 3.559, -7.891], [-0.013, 3.567, -7.887], [-1.545, 0.872, -7.89], [-3.082, 3.541, -7.827], [3.069, 3.564, -7.826], [-1.526, 6.22, -7.826], [-4.623, 2.648, -7.255], [0.018, 5.333, -7.254], [3.065, 5.345, -7.255], [0.007, 0.012, -7.253], [1.526, 2.667, -7.25], [-1.534, 2.653, -7.249], [-3.077, 5.33, -7.222], [-4.62, 2.655, -5.356], [-3.077, 5.329, -5.34], [-1.534, 2.66, -5.352], [0.011, 5.33, -5.356], [0.002, 0.007, -5.354], [1.532, 2.664, -5.353], [3.071, 5.339, -5.355], [-6.152, 3.554, -4.721], [3.073, 3.556, -4.723], [-3.078, 3.548, -4.723], [-1.533, 6.219, -4.723], [-1.539, 0.887, -4.721], [-0.001, 3.555, -4.72], [1.538, 6.217, -4.714], [-6.153, 3.553, -2.831], [3.077, 3.553, -2.831], [-3.077, 3.553, -2.831], [-1.538, 6.217, -2.831], [-1.538, 0.888, -2.831], [0.0, 3.553, -2.831], [1.538, 6.217, -2.831], [0.0, 1.776, -2.204], [1.538, 4.441, -2.204], [-4.615, 4.441, -2.204], [4.615, 4.441, -2.204], [-3.077, 1.776, -2.204], [-1.538, 4.441, -2.204], [0.0, 7.105, -2.204], [0.0, 1.776, -0.317], [1.538, 4.441, -0.317], [-4.615, 4.441, -0.317], [4.615, 4.441, -0.317], [-3.077, 1.776, -0.317], [-1.538, 4.441, -0.317], [0.0, 7.105, -0.317], [-4.615, 2.664, 0.307], [-3.077, 5.329, 0.307], [-1.538, 2.664, 0.307], [0.0, 5.329, 0.307], [0.0, 0.0, 0.307], [1.538, 2.664, 0.307], [3.077, 5.329, 0.307], [-4.615, 2.664, 2.2], [-3.077, 5.329, 2.2], [-1.538, 2.664, 2.2], [0.0, 5.329, 2.2], [0.0, 0.0, 2.2], [1.538, 2.664, 2.2], [3.077, 5.329, 2.2], [0.0, 1.776, 2.831], [1.538, 4.441, 2.831], [-4.615, 4.441, 2.831], [4.615, 4.441, 2.831], [-3.077, 1.776, 2.831], [-1.538, 4.441, 2.831], [0.0, 7.105, 2.831], [0.008, 1.784, 4.71], [1.54, 4.438, 4.719], [-4.615, 4.446, 4.724], [4.62, 4.431, 4.727], [-3.082, 1.778, 4.714], [-1.536, 4.444, 4.726], [-0.005, 7.097, 4.726], [-6.153, 3.548, 5.33], [3.076, 3.558, 5.365], [-3.076, 3.553, 5.348], [-1.537, 6.209, 5.386], [-1.533, 0.892, 5.31], [0.002, 3.559, 5.343], [1.538, 6.208, 5.342], [-1.53, 0.898, 7.166], [-6.154, 3.564, 7.215], [-3.082, 3.56, 7.238], [1.531, 6.203, 7.23], [0.018, 3.56, 7.242], [3.072, 3.557, 7.279], [-1.54, 6.191, 7.316], [1.528, 2.654, 7.83], [-4.633, 2.646, 7.816], [6.146, 5.328, 7.826], [-1.531, 2.672, 7.83], [3.107, 5.364, 7.856], [-3.098, 5.323, 7.89], [0.02, 5.315, 7.906], [-0.057, 0.331, 9.653], [-4.493, 2.58, 9.681], [-1.324, 2.426, 9.685], [3.295, 5.832, 9.677], [1.218, 2.328, 9.948], [-3.652, 5.05, 10.05], [0.26, 5.136, 10.188], [-6.249, 2.288, 11.292], [2.764, 4.461, 11.484], [-1.694, 3.764, 11.575], [-2.28, 6.363, 12.396], [-3.637, 1.787, 12.416], [0.788, 2.679, 12.521], [2.85, 4.472, 14.261], [-1.752, 3.661, 14.305], [-6.276, 2.632, 14.176], [-3.716, 1.809, 15.203], [-2.262, 6.283, 15.213], [0.812, 2.683, 15.24], [-4.311, 4.494, 16.078], [-1.192, 0.922, 16.061], [0.304, 5.379, 16.075], [-3.767, 1.788, 17.932], [-2.264, 6.237, 17.972], [0.816, 2.682, 17.976], [-4.318, 4.528, 18.829], [-1.146, 0.886, 18.826], [0.237, 5.285, 18.824]]}}, {"contact_face": "(111)", "contact_strains_percent": [0.7, 0.7], "area_angstrom2": 73.8, "formula": "C81Pt18Si91Sn24", "electron_barrier_eV": 1.05, "hole_barrier_eV": 1.86, "interface_energy_J_per_m2": 1.53, "rough_electron_barrier_at_the_opposite_face_eV": 1.23, "k_mesh": [4, 4, 1], "largest_force_eV_per_angstrom": 0.091, "relaxation_settled": true, "thickest_mixed_layer_angstrom": 0.0, "contact_atoms": 42, "contact_atoms_over_3.6_angstrom_from_the_semiconductors": 24, "structure_from_the_learned_potential": {"lattice_angstrom": [[9.23, 0.0, 0.0], [4.615, 7.993, 0.0], [0.217, -3.212, 37.815]], "species": ["Sn", "Sn", "Sn", "Sn", "Sn", "Sn", "Sn", "Sn", "Pt", "Pt", "Pt", "Pt", "Si", "Pt", "Si", "Si", "Si", "Si", "Si", "Si", "Si", "Si", "Si", "C", "C", "C", "C", "C", "C", "C", "C", "C", "Si", "Si", "Si", "Si", "Si", "Si", "Si", "Si", "Si", "C", "C", "C", "C", "C", "C", "C", "C", "C", "Si", "Si", "Si", "Si", "Si", "Si", "Si", "Si", "Si", "C", "C", "C", "C", "C", "C", "C", "C", "C", "Si", "Si", "Si", "Si", "Si", "Si", "Si", "Si", "Si", "C", "C", "C", "C", "C", "C", "C", "C", "C", "Si", "Si", "Si", "Si", "Si", "Si", "Si", "Si", "Si", "C", "C", "C", "C", "C", "C", "C", "C", "C", "Si", "Si", "Si", "Si", "Si", "Si", "Si", "Si", "Si", "C", "C", "C", "C", "C", "C", "C", "C", "C", "Si", "Si", "Si", "Si", "Si", "Si", "Si", "Si", "Si", "C", "C", "C", "C", "C", "C", "C", "C", "C", "Si", "Si", "Si", "Si", "Si", "Si", "Si", "Si", "Si", "C", "C", "C", "C", "C", "C", "C", "C", "C", "Si", "Si", "Si", "Si", "Si", "Si", "Si", "Si", "Si", "C", "C", "C", "C", "C", "C", "C", "C", "C", "Si", "Si", "Si", "Si", "Si", "Si", "Si", "Si", "Si", "Pt", "Pt", "Pt", "Pt", "Pt", "Sn", "Sn", "Sn", "Sn", "Sn", "Sn", "Sn", "Sn", "Pt", "Pt", "Pt", "Pt", "Sn", "Sn", "Sn", "Sn", "Sn", "Sn", "Sn", "Sn", "Pt", "Pt", "Pt", "Pt"], "cartesian_positions_angstrom": [[10.279, 4.053, -15.604], [8.002, 0.108, -15.534], [5.727, 4.11, -15.495], [3.408, 0.11, -15.193], [7.889, 2.786, -13.664], [3.57, 2.986, -13.464], [5.622, 6.617, -13.395], [10.402, 6.645, -13.402], [10.365, 3.982, -12.929], [8.065, 0.066, -12.839], [5.863, 4.14, -12.55], [5.577, 1.277, -12.522], [10.059, 1.589, -12.472], [2.913, 0.342, -12.357], [10.722, 4.412, -10.576], [12.361, 7.182, -10.545], [4.698, 4.431, -10.456], [9.183, 7.185, -10.459], [6.254, 7.202, -10.399], [7.57, 4.414, -10.437], [3.072, 1.683, -10.318], [6.126, 1.755, -10.303], [9.262, 1.772, -10.289], [10.782, 6.243, -9.958], [3.082, 3.543, -9.908], [4.659, 6.247, -9.883], [7.705, 6.198, -9.794], [9.183, 3.58, -9.807], [7.699, 0.898, -9.727], [6.131, 3.518, -9.653], [4.612, 0.874, -9.638], [1.538, 0.894, -9.596], [10.772, 6.23, -7.981], [4.629, 6.234, -7.936], [3.075, 3.552, -7.943], [9.216, 3.568, -7.896], [7.699, 6.213, -7.88], [7.693, 0.886, -7.844], [6.148, 3.545, -7.804], [4.612, 0.879, -7.79], [1.536, 0.888, -7.77], [3.081, 5.336, -7.337], [9.246, 5.342, -7.287], [6.152, 5.339, -7.259], [10.767, 2.692, -7.258], [10.777, 7.977, -7.246], [4.593, 2.67, -7.23], [4.605, 7.982, -7.227], [7.699, 2.666, -7.225], [7.692, 7.974, -7.205], [-0.004, -0.007, -5.34], [1.54, 2.681, -5.356], [3.077, 5.332, -5.393], [3.079, -0.009, -5.325], [4.604, 2.67, -5.341], [6.152, 5.336, -5.354], [6.159, -0.01, -5.35], [7.699, 2.666, -5.338], [9.239, 5.333, -5.37], [7.691, 0.886, -4.716], [9.233, 3.56, -4.722], [10.774, 6.211, -4.73], [1.537, 0.894, -4.721], [3.074, 3.564, -4.724], [4.61, 6.211, -4.725], [4.62, 0.887, -4.717], [6.152, 3.555, -4.722], [7.696, 6.208, -4.718], [7.692, 0.888, -2.831], [9.23, 3.553, -2.831], [10.768, 6.217, -2.831], [1.538, 0.888, -2.831], [3.077, 3.553, -2.831], [4.615, 6.217, -2.831], [4.615, 0.888, -2.831], [6.153, 3.553, -2.831], [7.692, 6.217, -2.831], [6.153, 1.776, -2.204], [7.692, 4.441, -2.204], [9.23, 7.105, -2.204], [9.23, 1.776, -2.204], [10.768, 4.441, -2.204], [12.307, 7.105, -2.204], [3.077, 1.776, -2.204], [4.615, 4.441, -2.204], [6.153, 7.105, -2.204], [6.153, 1.776, -0.317], [7.692, 4.441, -0.317], [9.23, 7.105, -0.317], [9.23, 1.776, -0.317], [10.768, 4.441, -0.317], [12.307, 7.105, -0.317], [3.077, 1.776, -0.317], [4.615, 4.441, -0.317], [6.153, 7.105, -0.317], [0.0, 0.0, 0.307], [1.538, 2.664, 0.307], [3.077, 5.329, 0.307], [3.077, 0.0, 0.307], [4.615, 2.664, 0.307], [6.153, 5.329, 0.307], [6.153, 0.0, 0.307], [7.692, 2.664, 0.307], [9.23, 5.329, 0.307], [0.0, 0.0, 2.2], [1.538, 2.664, 2.2], [3.077, 5.329, 2.2], [3.077, 0.0, 2.2], [4.615, 2.664, 2.2], [6.153, 5.329, 2.2], [6.153, 0.0, 2.2], [7.692, 2.664, 2.2], [9.23, 5.329, 2.2], [6.153, 1.776, 2.831], [7.692, 4.441, 2.831], [9.23, 7.105, 2.831], [9.23, 1.776, 2.831], [10.768, 4.441, 2.831], [12.307, 7.105, 2.831], [3.077, 1.776, 2.831], [4.615, 4.441, 2.831], [6.153, 7.105, 2.831], [6.155, 1.777, 4.724], [7.688, 4.438, 4.719], [9.228, 7.104, 4.716], [9.231, 1.773, 4.714], [10.768, 4.436, 4.714], [12.31, 7.106, 4.717], [3.075, 1.772, 4.715], [4.617, 4.44, 4.722], [6.152, 7.103, 4.714], [7.698, 0.89, 5.354], [9.225, 3.546, 5.34], [10.77, 6.216, 5.332], [1.537, 0.882, 5.349], [3.08, 3.546, 5.344], [4.62, 6.218, 5.354], [4.612, 0.889, 5.347], [6.153, 3.552, 5.372], [7.684, 6.216, 5.347], [10.775, 6.214, 7.208], [9.218, 3.543, 7.217], [3.083, 3.543, 7.224], [7.68, 6.212, 7.23], [4.617, 0.891, 7.229], [1.535, 0.877, 7.233], [4.62, 6.216, 7.241], [7.7, 0.894, 7.242], [6.151, 3.551, 7.271], [9.224, 5.322, 7.802], [6.159, 0.007, 7.825], [10.761, 2.66, 7.828], [3.087, 5.317, 7.828], [7.697, 7.988, 7.865], [4.613, 7.989, 7.899], [4.614, 2.656, 7.904], [6.146, 5.329, 7.916], [7.69, 2.664, 7.917], [9.241, 5.322, 9.662], [6.168, -0.002, 9.696], [10.76, 2.662, 9.697], [3.08, 5.313, 9.704], [7.702, 7.987, 9.754], [4.619, 7.985, 9.81], [4.602, 2.651, 9.815], [6.134, 5.339, 9.832], [7.695, 2.669, 9.836], [10.777, 6.21, 10.217], [7.72, 6.199, 10.375], [3.044, 3.549, 10.364], [1.558, 0.9, 10.371], [9.248, 3.574, 10.378], [4.636, 0.857, 10.411], [7.682, 0.876, 10.446], [4.57, 6.205, 10.468], [6.139, 3.561, 10.485], [10.77, 6.29, 12.086], [8.176, 6.132, 12.189], [9.609, 3.951, 12.21], [1.768, 1.219, 12.221], [2.691, 3.425, 12.23], [4.876, 0.44, 12.25], [7.543, 0.567, 12.326], [4.072, 6.232, 12.348], [6.101, 3.646, 12.365], [0.236, 0.138, 13.562], [7.698, 7.843, 13.663], [4.259, 4.287, 13.708], [6.1, 1.791, 13.739], [7.904, 4.366, 13.767], [9.956, 6.434, 14.797], [5.98, 6.088, 14.984], [8.502, 2.1, 15.077], [3.623, 2.04, 15.107], [3.546, 4.852, 16.56], [6.002, 0.98, 16.703], [1.3, 0.808, 16.903], [8.189, 4.772, 16.791], [5.908, 6.146, 17.755], [3.618, 2.222, 17.829], [10.497, 6.236, 17.544], [8.223, 2.212, 17.858], [10.553, 3.58, 18.66], [12.795, 7.478, 18.598], [5.867, 3.544, 18.701], [8.267, 7.52, 18.658], [5.96, 6.182, 20.547], [3.591, 2.203, 20.593], [10.492, 6.178, 20.486], [8.218, 2.262, 20.583], [12.798, 7.519, 21.338], [10.499, 3.565, 21.489], [8.258, 7.51, 21.493], [5.928, 3.554, 21.526]]}, "structure_relaxed_in_r2scan": {"lattice_angstrom": [[9.23, 0.0, 0.0], [4.615, 7.993, 0.0], [0.321, -3.227, 37.773]], "species": ["Sn", "Sn", "Sn", "Sn", "Sn", "Sn", "Sn", "Sn", "Pt", "Pt", "Pt", "Pt", "Si", "Pt", "Si", "Si", "Si", "Si", "Si", "Si", "Si", "Si", "Si", "C", "C", "C", "C", "C", "C", "C", "C", "C", "Si", "Si", "Si", "Si", "Si", "Si", "Si", "Si", "Si", "C", "C", "C", "C", "C", "C", "C", "C", "C", "Si", "Si", "Si", "Si", "Si", "Si", "Si", "Si", "Si", "C", "C", "C", "C", "C", "C", "C", "C", "C", "Si", "Si", "Si", "Si", "Si", "Si", "Si", "Si", "Si", "C", "C", "C", "C", "C", "C", "C", "C", "C", "Si", "Si", "Si", "Si", "Si", "Si", "Si", "Si", "Si", "C", "C", "C", "C", "C", "C", "C", "C", "C", "Si", "Si", "Si", "Si", "Si", "Si", "Si", "Si", "Si", "C", "C", "C", "C", "C", "C", "C", "C", "C", "Si", "Si", "Si", "Si", "Si", "Si", "Si", "Si", "Si", "C", "C", "C", "C", "C", "C", "C", "C", "C", "Si", "Si", "Si", "Si", "Si", "Si", "Si", "Si", "Si", "C", "C", "C", "C", "C", "C", "C", "C", "C", "Si", "Si", "Si", "Si", "Si", "Si", "Si", "Si", "Si", "C", "C", "C", "C", "C", "C", "C", "C", "C", "Si", "Si", "Si", "Si", "Si", "Si", "Si", "Si", "Si", "Pt", "Pt", "Pt", "Pt", "Pt", "Sn", "Sn", "Sn", "Sn", "Sn", "Sn", "Sn", "Sn", "Pt", "Pt", "Pt", "Pt", "Sn", "Sn", "Sn", "Sn", "Sn", "Sn", "Sn", "Sn", "Pt", "Pt", "Pt", "Pt"], "cartesian_positions_angstrom": [[10.18, 4.089, -15.566], [7.881, 0.121, -15.492], [5.623, 4.107, -15.469], [3.283, 0.096, -15.196], [7.838, 2.8, -13.64], [3.516, 3.015, -13.448], [5.588, 6.663, -13.362], [10.258, 6.696, -13.262], [10.318, 4.029, -12.899], [8.034, 0.064, -12.795], [5.846, 4.198, -12.541], [5.603, 1.374, -12.56], [9.984, 1.626, -12.472], [2.846, 0.448, -12.436], [10.729, 4.405, -10.554], [12.37, 7.17, -10.522], [4.705, 4.433, -10.441], [9.215, 7.144, -10.433], [6.26, 7.2, -10.392], [7.579, 4.415, -10.449], [3.08, 1.676, -10.343], [6.142, 1.755, -10.318], [9.267, 1.771, -10.273], [10.8, 6.225, -9.921], [3.09, 3.534, -9.906], [4.672, 6.247, -9.87], [7.715, 6.192, -9.802], [9.189, 3.577, -9.787], [7.699, 0.895, -9.719], [6.141, 3.507, -9.654], [4.626, 0.864, -9.668], [1.546, 0.893, -9.594], [10.784, 6.221, -7.959], [4.638, 6.228, -7.929], [3.084, 3.542, -7.944], [9.22, 3.565, -7.891], [7.707, 6.203, -7.884], [7.698, 0.885, -7.842], [6.156, 3.533, -7.811], [4.623, 0.872, -7.808], [1.543, 0.883, -7.774], [3.091, 5.326, -7.322], [9.252, 5.337, -7.273], [6.159, 5.33, -7.256], [10.773, 2.686, -7.252], [10.782, 7.974, -7.24], [4.6, 2.659, -7.229], [4.612, 7.978, -7.221], [7.705, 2.661, -7.216], [7.701, 7.97, -7.21], [-0.002, -0.01, -5.34], [1.543, 2.678, -5.355], [3.083, 5.327, -5.386], [3.084, -0.012, -5.332], [4.607, 2.665, -5.343], [6.156, 5.332, -5.355], [6.161, -0.012, -5.349], [7.7, 2.663, -5.337], [9.241, 5.332, -5.366], [7.694, 0.885, -4.712], [9.235, 3.558, -4.718], [10.778, 6.21, -4.726], [1.541, 0.891, -4.721], [3.078, 3.559, -4.721], [4.616, 6.21, -4.722], [4.622, 0.885, -4.714], [6.154, 3.553, -4.72], [7.698, 6.208, -4.715], [7.692, 0.888, -2.831], [9.23, 3.553, -2.831], [10.768, 6.217, -2.831], [1.538, 0.888, -2.831], [3.077, 3.553, -2.831], [4.615, 6.217, -2.831], [4.615, 0.888, -2.831], [6.153, 3.553, -2.831], [7.692, 6.217, -2.831], [6.153, 1.776, -2.204], [7.692, 4.441, -2.204], [9.23, 7.105, -2.204], [9.23, 1.776, -2.204], [10.768, 4.441, -2.204], [12.307, 7.105, -2.204], [3.077, 1.776, -2.204], [4.615, 4.441, -2.204], [6.153, 7.105, -2.204], [6.153, 1.776, -0.317], [7.692, 4.441, -0.317], [9.23, 7.105, -0.317], [9.23, 1.776, -0.317], [10.768, 4.441, -0.317], [12.307, 7.105, -0.317], [3.077, 1.776, -0.317], [4.615, 4.441, -0.317], [6.153, 7.105, -0.317], [0.0, 0.0, 0.307], [1.538, 2.664, 0.307], [3.077, 5.329, 0.307], [3.077, 0.0, 0.307], [4.615, 2.664, 0.307], [6.153, 5.329, 0.307], [6.153, 0.0, 0.307], [7.692, 2.664, 0.307], [9.23, 5.329, 0.307], [0.0, 0.0, 2.2], [1.538, 2.664, 2.2], [3.077, 5.329, 2.2], [3.077, 0.0, 2.2], [4.615, 2.664, 2.2], [6.153, 5.329, 2.2], [6.153, 0.0, 2.2], [7.692, 2.664, 2.2], [9.23, 5.329, 2.2], [6.153, 1.776, 2.831], [7.692, 4.441, 2.831], [9.23, 7.105, 2.831], [9.23, 1.776, 2.831], [10.768, 4.441, 2.831], [12.307, 7.105, 2.831], [3.077, 1.776, 2.831], [4.615, 4.441, 2.831], [6.153, 7.105, 2.831], [6.156, 1.779, 4.724], [7.688, 4.439, 4.72], [9.228, 7.106, 4.717], [9.232, 1.774, 4.713], [10.769, 4.437, 4.716], [12.312, 7.108, 4.718], [3.076, 1.773, 4.715], [4.618, 4.44, 4.723], [6.153, 7.105, 4.714], [7.7, 0.894, 5.351], [9.224, 3.546, 5.339], [10.771, 6.217, 5.33], [1.538, 0.884, 5.347], [3.08, 3.546, 5.343], [4.621, 6.219, 5.35], [4.613, 0.892, 5.345], [6.154, 3.552, 5.372], [7.684, 6.216, 5.344], [10.777, 6.218, 7.206], [9.218, 3.543, 7.22], [3.084, 3.543, 7.228], [7.68, 6.215, 7.229], [4.617, 0.896, 7.229], [1.536, 0.88, 7.236], [4.621, 6.217, 7.239], [7.703, 0.899, 7.242], [6.151, 3.551, 7.274], [9.227, 5.324, 7.795], [6.161, 0.012, 7.814], [10.76, 2.663, 7.831], [3.087, 5.319, 7.822], [7.7, 7.991, 7.86], [4.616, 7.99, 7.892], [4.614, 2.658, 7.908], [6.146, 5.33, 7.909], [7.69, 2.666, 7.92], [9.239, 5.325, 9.652], [6.168, 0.004, 9.68], [10.76, 2.662, 9.706], [3.075, 5.314, 9.699], [7.706, 7.993, 9.752], [4.624, 7.989, 9.808], [4.597, 2.652, 9.831], [6.127, 5.335, 9.828], [7.694, 2.677, 9.852], [10.774, 6.22, 10.2], [7.714, 6.201, 10.357], [3.036, 3.553, 10.368], [1.567, 0.898, 10.374], [9.251, 3.587, 10.39], [4.642, 0.851, 10.413], [7.683, 0.874, 10.432], [4.569, 6.21, 10.45], [6.134, 3.563, 10.495], [10.768, 6.318, 12.078], [8.139, 6.118, 12.163], [9.597, 4.061, 12.224], [1.792, 1.178, 12.234], [2.649, 3.414, 12.236], [4.884, 0.441, 12.267], [7.549, 0.556, 12.303], [4.077, 6.228, 12.321], [6.082, 3.644, 12.382], [0.221, 0.128, 13.54], [7.712, 7.79, 13.682], [4.24, 4.297, 13.687], [6.147, 1.778, 13.734], [7.848, 4.429, 13.788], [9.942, 6.389, 14.831], [5.92, 6.099, 15.031], [8.551, 2.161, 15.042], [3.673, 2.019, 15.087], [3.522, 4.844, 16.553], [6.018, 0.977, 16.661], [1.279, 0.818, 16.904], [8.172, 4.784, 16.789], [5.91, 6.142, 17.818], [3.579, 2.232, 17.842], [10.493, 6.252, 17.562], [8.173, 2.224, 17.871], [10.528, 3.59, 18.669], [12.799, 7.489, 18.585], [5.845, 3.533, 18.685], [8.261, 7.539, 18.653], [5.962, 6.176, 20.56], [3.567, 2.188, 20.576], [10.494, 6.171, 20.454], [8.203, 2.25, 20.57], [12.801, 7.514, 21.301], [10.478, 3.586, 21.484], [8.268, 7.473, 21.46], [5.886, 3.53, 21.486]]}}], "notes_on_the_results": {"notes": ["the search could add or remove atoms at the chemical potentials given, as if from a reservoir, and the interface energy includes what that gained; had the two crystals been their only source, with pure elements left over, the same cells would give 2.27 J/m², or less if those elements reacted in turn"]}, "run_times": ["structure search with the learned potential PET-MAD, 2 runs (151 to 214 atoms): 680 to 883 s each on 16 vCPUs (AMD EPYC, Intel Xeon).", "r²SCAN relaxation in our DFT code, 2 runs (151 to 214 atoms): 106 to 455 s each on 16 vCPUs (Intel Xeon).", "r²SCAN single point in our DFT code (151 atoms): 754 s on 16 vCPUs (Intel Xeon).", "r²SCAN single point in our DFT code (214 atoms): 480 s on 16 vCPUs (Intel Xeon)."]}